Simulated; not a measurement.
{"formula": "Li2AlVO4", "space_group": "P-1", "property": "effective masses", "method": {"name": "r²SCAN+U without spin–orbit coupling or phonons, as the bare bands' conductivity masses, averaged over each edge's carriers at 300 K", "program": "The DFT code and BoltzTraP2 26.3.1"}, "notes": ["A carrier's mass is the harmonic mean over directions.", "The distance to the next band is the least at one k-point, among the states within 0.1 eV of the edge.", "The moments are held in their order, which a real crystal may have lost at 300 K. Another order, even of nearly the same energy, can halve or double a heavy mass.", "Values are capped at 50 mₑ. A heavier mass is only rough, and the interpolation's noise can make it far too light.", "These masses can depend strongly on the U, and with the same U two codes differed by a quarter in one of our tests. Real carriers in such a crystal may hop as small polarons, which are left out.", "The remaining notes are on the crystal's structure and ground state.", "In our tests on oxides, the gap in r²SCAN with a U missed measured ones by 0.5 eV on average, and was about as often too wide as too narrow.", "r²SCAN+U can choose the wrong magnetic order, or give one to a crystal that really has none."], "caution": "Some of these results are doubtful; see the notes after them.", "structure": {"cell": {"a": 5.025, "b": 5.803, "c": 7.549, "alpha": 79.53, "beta": 71.53, "gamma": 89.58}, "sites": [["Li", "2i", 0.4964, 0.2367, 0.007], ["Li", "2i", 0.4988, 0.5984, 0.6663], ["Li", "2i", 0.5012, 0.0805, 0.6679], ["Al", "1a", 0, 0, 0], ["Al", "2i", 0.0035, 0.8405, 0.6672], ["V", "1c", 0, 0.5, 0], ["V", "2i", 0.0012, 0.6633, 0.3354], ["O", "2i", 0.215, 0.1155, 0.5028], ["O", "2i", 0.2178, 0.9633, 0.1689], ["O", "2i", 0.2207, 0.8051, 0.8358], ["O", "2i", 0.2216, 0.2794, 0.8447], ["O", "2i", 0.222, 0.4392, 0.1803], ["O", "2i", 0.2295, 0.636, 0.5116]], "relaxed_in": "r²SCAN+U (U = 1 eV on V)", "starting_structure": "a calculated one from the Materials Project"}, "values": {"electron_mass_mₑ": 16, "electron_masses_by_direction_mₑ": {"at 17° from [1−1−1]": 8.9, "at 16° from [1−11]": 17, "at 19° from [11−1]": "over 50"}, "electron_density_of_states_mass_mₑ": 8.6, "effective_density_of_conduction_states_at_300_K_per_cm3": 6.3e+20, "distance_to_the_next_conduction_band_of_its_spin_eV": 0.1, "hole_mass_mₑ": 13, "hole_masses_by_direction_mₑ": {"at 2° from [011]": 5.5, "at 6° from [11−1]": 29, "at 21° from a": "over 50"}, "hole_density_of_states_mass_mₑ": 15, "effective_density_of_valence_states_at_300_K_per_cm3": 1.4e+21, "distance_to_the_next_valence_band_of_its_spin_eV": 0.0}, "ground_state": {"method": "r²SCAN+U", "program": "dft", "energy_above_hull_meV_per_atom": 19, "magnetic_order": "antiferromagnetic"}, "notes_on_the_results": {"notes": ["Electrons: 8.88 mₑ at 17° from [1−1−1], 16.7 at 16° from [1−11] and 72 at 19° from [11−1], with a harmonic mean of 16.1. Their density-of-states mass, with all bands and valleys, is 8.61 mₑ. At the edge's own wavevector, the next band of its spin lies 0.22 eV higher. Among the states within 0.1 eV of the edge, that vertical distance falls to about 0.10 eV.", "Holes: 5.50 mₑ at 2° from [011], 28.8 at 6° from [11−1] and 97 at 21° from a, with a harmonic mean of 13.2. Their density-of-states mass, with all bands and valleys, is 14.5 mₑ. At the edge's own wavevector, the next band of its spin lies 0.11 eV lower. Among the states within 0.1 eV of the edge, that vertical distance falls to zero.", "The gap of these bands, 1.42 eV, is well under HSE06's, 2.94, but HSE06 can overstate the gaps of such compounds, so either may be the nearer.", "The magnetic cell is twice as large as the crystal's primitive cell. That folds the bands, so the next band can be the same one, brought from another wavevector."], "on_the_method": {"known_error": "We have no test on magnets or on bands as narrow as its electrons' and holes', whose masses depend strongly on the functional and the U, and whose real carriers often hop as small polarons."}}, "run_times": {"this_property": ["r²SCAN+U single point with band energies, 5 runs (48 atoms, 120 k-points, spin-polarised): from 22 s (bands at 1 k-point) to 3.9 min (bands at 320 k-points) on 16 vCPUs, summing to 8.8 min.", "BoltzTraP2, band interpolation and Boltzmann transport (48 atoms, 16 bands, 344 irreducible k-points): 5 s on 4 vCPUs (AMD EPYC).", "Together these used 2.4 vCPU-hours."]}}